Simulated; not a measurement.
{"formula": "LuFeO3", "space_group": "Pnma", "property": "relaxed structure and ground state", "method": {"name": "optB88-vdW", "program": "VASP 6.6.1", "in_general": "The crystal is relaxed with density functional theory in VASP, a plane-wave PAW code, using optB88-vdW, a nonlocal van der Waals functional, with spin. DFT starts from a learned potential's guess (PET-MAD or PET-OMat) where that lies near the starting structure, and from the starting structure too where the guess goes far. A few collinear magnetic orders are tried wherever a moment survives, and the relaxation keeps the starting symmetry unless such an order lowers it. All this is at 0 K, for perfectly ordered crystals, without zero-point energy, spin–orbit coupling or a Hubbard U. VASP gives the energies, forces and stresses, and our own optimiser moves the atoms and the cell, with the stress corrected for the finite cutoff.", "caveats": ["This functional's exchange is a GGA's, which makes a magnetic insulator's gap far too narrow, or closes it. In our test rev-vdW-DF2 gave NiCl₂ 1.0 eV, where HSE06 gave 4.2."]}, "notes": ["This functional's exchange is a GGA's, which makes a magnetic insulator's gap far too narrow, or closes it. In our test rev-vdW-DF2 gave NiCl₂ 1.0 eV, where HSE06 gave 4.2."], "structure": {"cell": {"a": 5.602, "b": 7.566, "c": 5.193}, "sites": [["Lu", "4c", 0.0762, 0.25, 0.4768], ["Fe", "4a", 0, 0, 0], ["O", "4c", 0.4539, 0.25, 0.6239], ["O", "8d", 0.1912, 0.5623, 0.6886]], "relaxed_in": "optB88-vdW", "starting_structure": "a measured one from the Crystallography Open Database", "before_relaxation": {"space_group": "Pnma", "cell": {"a": 5.547, "b": 7.565, "c": 5.213}, "sites": [["Lu", "4c", 0.0715, 0.25, 0.48], ["Fe", "4a", 0, 0, 0], ["O", "4c", 0.4539, 0.25, 0.6199], ["O", "8d", 0.1929, 0.5621, 0.6893]]}}, "values": {"volume_Å3_per_atom": 11.0, "density_g_per_cm3": 8.41, "formation_energy_eV_per_atom": -2.659, "band_gap_eV": 0.51, "least_direct_gap_eV": 0.51, "magnetic_order": "antiferromagnetic", "net_spin_moment_μB_per_formula_unit": 0.0, "largest_atomic_spin_moment_μB": 3.5}, "measured": ["Measured at an unlisted temperature: a = 5.547 Å, b = 7.565 Å and c = 5.213 Å (Marezio et al., Acta Crystallographica B 26, 2008, 1970; COD 2107090). The relaxed volume is 0.6% larger. In the measured cell, the relaxed fractional coordinates put every atom within 0.04 Å of its measured place."], "notes_on_the_results": {"notes": ["Relaxed LuFeO₃: space group Pnma, 20 atoms in the primitive cell, 11.00 Å³ per atom, 8.41 g/cm³", "Neighbours: Lu has 8 O at 2.18 to 2.68 Å [1 more O at 3.19 Å]. Fe has 6 O (2 at 2.00, 2 at 2.01 and 2 at 2.04 Å) [FeO₆ octahedron]. O1 has 2 Fe at 2.01 Å and 2 Lu at 2.18 and 2.25 Å. O2 has 2 Fe at 2.00 and 2.04 Å and 3 Lu (1 at 2.24, 1 at 2.44 and 1 at 2.68 Å). The shortest Lu–Fe distance is 3.04 Å, Lu–Lu 3.66 Å and Fe–Fe 3.78 Å.", "Formation energy: −2.659 eV per atom, from hcp Lu (space group P6_3/mmc), ferromagnetic bcc Fe (space group Im-3m) and O₂ molecules.", "Magnetism: antiferromagnetic, with no net moment. Spins are opposed in all of the Fe–Fe pairs at 3.78 Å and in all at 3.82 Å. The spins form alternating (110) layers, 2.3 Å apart. The pairs that O bridges at over 140° are Fe–O–Fe at 3.82 Å (142°), all opposed. The moments within atomic spheres, whose radii are about 0.4 of each atom's shortest bond and so grow with it, are Fe ±3.50 μB.", "This is the lowest state found from 30 collinear starts. On one structure close to the final one, rougher runs with fewer k-points give the states these energies in meV per Fe, by the share of Fe–Fe pairs that are opposed: this order (all at 3.78 Å and all at 3.82 Å), −213; none at 3.78 Å and all at 3.82 Å, −127; half at 3.78 Å and half at 3.82 Å, −67; none at 3.78 Å and half at 3.82 Å, −52; parallel, 0. With each relaxed and with the full k-points, this state lies 126 meV per Fe below the state whose large Fe spins are parallel. The list leaves out further states, from −40 up. In the list, the states at −127, −67, −52 and 0 are metals.", "Band gap (optB88-vdW): 0.51 eV, direct, at the zone-boundary point k = (0, 0.5, 0.5). Here k is in the reciprocal axes of the conventional cell."]}, "run_times": {"this_calculation": ["VASP, optB88-vdW single point, 40 runs: from 97 s (20 atoms, 72 k-points, light settings) to 2.9 h (40 atoms, 32 k-points, spin-polarised, light settings) on 32 vCPUs, summing to 12 h.", "The learned potential PET-OMat, finite-difference Hessian to precondition DFT's relaxation, 9 runs: from 8 s to 13 s (both of those: 20 atoms) on 4 vCPUs, summing to 95 s.", "VASP, optB88-vdW relaxation, 10 runs (spin-polarised): from 12 min (20 atoms, 54 k-points, 5 steps) to 3.3 h (20 atoms, 224 k-points, 4 steps) on 32 vCPUs, summing to 15 h.", "VASP, optB88-vdW single point with band energies (20 atoms, 96 k-points, bands at 231 k-points, spin-polarised): 26 min on 32 vCPUs (AMD EPYC).", "Together these used 867 vCPU-hours."]}}